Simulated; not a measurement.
{"formula": "Cs3Ag2HgCl9", "space_group": "P-3m1", "property": "orbital make-up of the electronic states", "method": {"name": "r²SCAN+rVV10, with Löwdin's projections of the states", "program": "our DFT code", "known_error": "In our tests on 61 crystals, our DFT code and VASP agreed within 0.05 eV on a centre and 1 point on a share nine times in ten, but another choice of orbitals often changes a share by 10 to 60% of itself, and typically moves a centre by 0.1 eV, or by 0.3 for an early metal's d and 0.7 for a metal's p."}, "notes": ["Our DFT code projects the states on free atoms' orbitals, made orthogonal by Löwdin's method, and our own script averages over energy, so counts and shares are approximate.", "A shell's centre is the mean energy of the middle 80% of its filled states, over all its element's atoms, and its marks are the means around their 10% and 90% points. Its count includes its share of the bonds, so a formally empty shell has one too.", "Energies are from the Fermi level, and states are counted down to −12 eV, or −17 for Cs 5p, Hg 5d and Cl 3p. A shell may have gaps between its marks, so its centre is a mean and needn't be a level. Weight in a distant band can pull a mark far out, and the centre too.", "Densities of states are of both spins, and are converged to about 5%, except beside narrow peaks and in dips. Those at the Fermi level are averaged over about 0.1 eV, so beside a steep edge they take in its tail.", "The empty d shell of Cs isn't projected on, though those of Ca, Sr and Ba are. So the other atoms' figures take in part of that weight, and can read up to about a fifth higher than they would beside one of those three.", "The rest of the states lies in shells that aren't named, such as most elements' outer s, or in no orbital, as between the atoms. Most metals' empty p shells aren't projected on, so their neighbours' counts and shares take in part of that weight.", "These states are calculated without spin–orbit coupling, which would split Cs 5p and Hg 5d.", "The remaining notes are on the crystal's structure and ground state.", "By the formula's charges, there are holes on its Ag, its Hg or its anions, which r²SCAN+rVV10 may spread too far. So the real crystal may have moments or a gap, as most other salts with such holes do in our calculations."], "values": {"filled_shells": {"Cs 5p": {"electrons_per_atom": 6.0, "centre_eV": -6.74, "lower_mark_eV": -6.9, "upper_mark_eV": -6.3}, "Ag 4d": {"electrons_per_atom": 9.6, "centre_eV": -3.44, "lower_mark_eV": -4.8, "upper_mark_eV": -1.4}, "Hg 5d": {"electrons_per_atom": 9.9, "centre_eV": -6.25, "lower_mark_eV": -6.7, "upper_mark_eV": -4.4}, "Cl 3p": {"electrons_per_atom": 5.6, "centre_eV": -2.26, "lower_mark_eV": -4.8, "upper_mark_eV": -1.2}}, "states_at_the_fermi_level_per_eV_per_atom": 0.22, "mean_states_per_eV_per_atom_in_ranges_from_the_fermi_level": {"−1.5 to 0 eV": 0.58, "−0.3 to 0 eV": 0.21, "0 to 0.3 eV": 0.25, "0 to 1.5 eV": 0.089}, "shares_at_the_fermi_level_percent": {"Cl 3p": 63, "Ag 4d": 31, "Hg 5d": 2, "the rest": 3}, "states_at_the_fermi_level_per_eV_per_atom_of_its_element": {"Ag 4d": 0.52, "Hg 5d": 0.079, "Cl 3p": 0.23}}, "structure": {"cell": {"a": 7.291, "c": 8.934}, "sites": [["Cs", "1a", 0, 0, 0], ["Cs", "2d", "1/3", "2/3", 0.3333], ["Ag", "2d", "1/3", "2/3", 0.8396], ["Hg", "1b", 0, 0, 0.5], ["Cl", "3e", 0.5, 0, 0], ["Cl", "6i", 0.1686, 0.8314, 0.6702]], "relaxed_in": "r²SCAN+rVV10", "starting_structure": "a calculated one from the Alexandria database"}, "ground_state": {"method": "r²SCAN+rVV10", "program": "our DFT code", "energy_above_hull_meV_per_atom": 7, "magnetic_order": "none"}, "notes_on_the_results": {"notes": ["Within 1.5 eV of the Fermi level the density of states, per eV and atom and averaged over about 0.1 eV, is highest (2.56) at the lower end of that range. Unaveraged, it is under 0.002, as in a gap or a very light band, from about +0.58 to +1.68 eV.", "The remaining notes are on the crystal's structure and ground state.", "The ground state's Fermi level lies about 0.6 eV below a gap of about 1.1 eV, with 2 holes between them for every 15 atoms."]}, "run_times": {"this_property": ["Our DFT code, r²SCAN+rVV10 single point with density of states (15 atoms, 144 k-points, 968-point k-mesh for the density of states): 52 s on 16 vCPUs (Intel Xeon)."]}}